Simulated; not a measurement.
{"formula": "YSc5N6", "space_group": "C2/m", "property": "pair of antisites", "of": {"defect": "Sc and Y on each other's sites", "charge": 0}, "method": {"name": "r²SCAN supercell, relaxed in a fixed cell", "program": "dft", "known_error": "It wasn't checked against measurement; in our tests larger cells changed it by up to 0.52 eV, and may change it by more where the two atoms aren't neighbours or leave their sites."}, "notes": ["Two nearby atoms of unlike elements, from among Sc and Y, were exchanged in a supercell of 96 atoms that repeats every 11.2 Å, and all atoms were relaxed in the fixed cell.", "Only the neutral defect was calculated, though in a crystal with a gap a charged one may cost less.", "An element's sites are numbered in the order in which the structure lists them."], "caution": "The crystal's structure or ground state is in some doubt; see the notes after the results.", "values": {"energy_to_exchange_two_nearby_atoms_eV": 0.0}, "structure": {"cell": {"a": 5.6, "b": 9.701, "c": 5.595, "beta": 109.46}, "sites": [["Y", "2a", 0, 0, 0], ["Sc", "2d", 0, 0.5, 0.5], ["Sc", "4g", 0, 0.3337, 0], ["Sc", "4h", 0, 0.1689, 0.5], ["N", "4i", 0.2582, 0, 0.7446], ["N", "8j", 0.2434, 0.3284, 0.7453]], "relaxed_in": "r²SCAN", "starting_structure": "a calculated one from the Alexandria database"}, "ground_state": {"method": "r²SCAN", "program": "dft", "energy_above_hull_meV_per_atom": 39, "magnetic_order": "none"}, "notes_on_the_results": {"notes": ["The cheapest pair is Sc2–Y (3.23 Å), whose exchange takes 0.00 eV.", "The mean distance to the atoms that were nearest to each site goes from 2.28 to 2.35 Å with Y on Sc2's site (6 N) and from 2.35 to 2.28 Å with Sc on Y's site (6 N).", "The crystal's gap in r²SCAN is 0.38 eV, and the swap leaves no level deep in it, and no free electrons or holes.", "A learned potential (PET-OMat) gave DFT its first guesses, and found no other low minimum by pushing the atoms around this pair, leaving aside any in which it goes back. Also relaxed: Sc3–Y (3.24 Å), 0.08 eV higher; Sc1–Y (3.23 Å), 0.09 eV higher.", "The remaining notes are on the crystal's structure and ground state.", "In r²SCAN, a gap as narrow as this crystal's is often half the real one, or less."]}, "run_times": {"this_property": ["The learned potential PET-OMat, relaxations of a supercell with an antisite pair (96 atoms, 3 defect positions): 32 s on 16 vCPUs (AMD EPYC).", "r²SCAN relaxation in a fixed cell, 4 runs (96 atoms, 8 k-points, 4 steps): 34 to 56 s each on 16 vCPUs (AMD EPYC), summing to 3.1 min.", "r²SCAN single point, 9 runs (96 atoms): from 44 s (8 k-points, spin-polarised) to 2.0 min (36 k-points) on 16 vCPUs (AMD EPYC), summing to 11 min.", "r²SCAN single point (12 atoms, 64 k-points): 4 s on 4 vCPUs (AMD EPYC 9R45).", "Together these used 3.8 vCPU-hours.", "Its runs, timed or not, include those on the perfect crystal."]}}